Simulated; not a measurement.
{"formula": "Cs2MgI2Br2", "space_group": "I4/mmm", "property": "spin–orbit splittings at the band edges", "method": {"name": "r²SCAN with spin–orbit coupling", "program": "dft", "known_error": "In our tests on 11 semiconductors with no atom heavier than tellurium, r²SCAN's split-off energies were typically 5% under the measured ones (in Carrier and Wei, arXiv:cond-mat/0403409), while its gaps are usually too narrow, and its spin splittings have had only one test against measurement (Sakano et al., arXiv:1205.3005)."}, "notes": ["The bands, and so the gap, were made self-consistent with spin–orbit coupling, with no atom moved.", "The crystal has an inversion, which with time reversal keeps every level twofold, so no band's spins are split.", "Coordinates of k are in the reciprocal axes of the conventional cell.", "The remaining notes are on the crystal's structure and ground state.", "The gap of a halide in r²SCAN+rVV10 is typically 25 to 35% too narrow, by our tests.", "With spin–orbit coupling a gap in r²SCAN+rVV10 is usually too narrow, so it needn't be nearer the real one than the gap without."], "values": {"r²SCAN_gap_without_the_coupling_eV": 3.67, "r²SCAN_gap_with_the_coupling_eV": 3.53, "valence_top_at": "zone-boundary point k = (0.5, 0.5, 0)", "conduction_bottom_at": "Γ", "valence_spin_splitting_meV": 0, "valence_spin_splitting_coefficient_α_eV_Å": 0, "conduction_spin_splitting_meV": 0, "conduction_spin_splitting_coefficient_α_eV_Å": 0}, "structure": {"cell": {"a": 5.797, "c": 17.522}, "sites": [["Cs", "4e", 0, 0, 0.3534], ["Mg", "2a", 0, 0, 0], ["I", "4c", 0, 0.5, 0], ["Br", "4e", 0, 0, 0.1515]], "relaxed_in": "r²SCAN+rVV10", "starting_structure": "a calculated one from the Alexandria database"}, "ground_state": {"method": "r²SCAN+rVV10", "program": "dft", "energy_above_hull_meV_per_atom": 84, "magnetic_order": "none"}, "notes_on_the_results": {"notes": ["Without the coupling, the valence edge at the zone-boundary point k = (0.5, 0.5, 0) has three levels within 447 meV. With it, the second pair of levels there lies 337 meV lower than the first, and the third 715 meV lower. The closest fit to one threefold level has a split-off energy of 453 meV. That doesn't count as a value, since levels so far apart may be unrelated, and fit by chance.", "Without the coupling, the conduction edge isn't a threefold level that lies clear of the other bands, so it gets no split-off energy."]}, "run_times": {"this_property": ["r²SCAN single point, 2 runs (7 atoms): 12 s (147 k-points) and 15 s (32 k-points) on 4 vCPUs (Intel Xeon).", "r²SCAN single point with band energies, 2 runs (7 atoms, 32 k-points): 12 s (bands at 25 k-points) and 15 s (bands at 40 k-points) on 4 vCPUs (Intel Xeon).", "r²SCAN+SOC single point with band energies (7 atoms, 32 k-points, with a search for the band edges over many further k-points): 14 s on 16 vCPUs (Intel Xeon).", "Together these used 7.3 vCPU-minutes."]}}